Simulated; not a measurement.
{"formula": "MnAgAuAl", "space_group": "F-43m", "property": "Mössbauer parameters", "of": {"nucleus": "197Au"}, "method": {"name": "r²SCAN", "program": "dft", "known_error": "In our tests on ten salts, and no alloy, its splittings missed the measured ones by 0.4 mm/s on average, and by as much where they were small."}, "notes": ["The parameters are for atoms at rest. They are calculated with harder PAW data than usual. Velocities are for the γ ray of 77.3 keV.", "The hyperfine field rests on the calculated magnetic order, leaves out its orbital and dipolar parts, which can be as large, and isn't given as a value. It has hardly been tested at this nucleus, and may be several times off.", "The line was fitted to shifts from −1.47 to +2.45 mm/s, so one outside that range may be further off.", "The values leave out spin–orbit coupling.", "The remaining notes are on the crystal's structure and ground state.", "r²SCAN can give a metal moments that are too large, or that the real one lacks, and can choose the wrong order."], "values": {"sites": {"Au": {"isomer_shift_mm_per_s": null, "quadrupole_splitting_mm_per_s": 0, "contact_hyperfine_field_T": null}}}, "structure": {"cell": {"a": 6.36}, "sites": [["Mn", "4a", 0, 0, 0], ["Ag", "4c", 0.25, 0.25, 0.25], ["Au", "4d", 0.75, 0.75, 0.75], ["Al", "4b", 0.5, 0.5, 0.5]], "relaxed_in": "r²SCAN", "starting_structure": "a calculated one from the Alexandria database"}, "ground_state": {"method": "r²SCAN", "program": "dft", "energy_above_hull_meV_per_atom": 71, "magnetic_order": "ferromagnetic"}, "notes_on_the_results": {"notes": ["At Au the isomer shift comes out as +3.52 mm/s.", "At Au the calculation gives a contact hyperfine field of −154.8 T, counted as positive along the crystal's net spin moment.", "By Löwdin's projections, Au's d orbitals hold 9.63 electrons. These counts move charge from anions to cations, so they compare only between sites with like neighbours, and to about 0.03 electron.", "The isomer shift is against a source in Pt, from the density at the nucleus by a straight line that is fitted to the measured shifts of 12 sites. It misses those by nearly a fifth of their range, so the shift isn't given as a value."]}, "run_times": {"this_property": ["r²SCAN single point with electric field gradients (4 atoms, 25×25×25 k-mesh, spin-polarised, 800 eV cutoff): 41 s on 16 vCPUs (AMD EPYC).", "r²SCAN single point with electric field gradients (4 atoms, 18×18×18 k-mesh, spin-polarised, 800 eV cutoff): 2.1 min on 4 vCPUs (Intel Xeon).", "r²SCAN single point (4 atoms, 16×16×16 k-mesh, spin-polarised): 79 s on 4 vCPUs (Intel Xeon).", "Together these used 24 vCPU-minutes."]}}